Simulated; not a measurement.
{"formula": "Ti3SiN4", "space_group": "Pm-3m", "property": "electric field gradients and quadrupole couplings", "method": {"name": "r²SCAN", "program": "dft", "known_error": "In our tests on 74 crystals, none a known magnet or with a U, 83 quadrupole couplings lay typically 10% from the measured ones, but small ones can be far off, and in four salts with nearly degenerate d orbitals Fe's Mössbauer splittings were mostly 1.6 to 3 times too large."}, "notes": ["The gradients are for atoms at rest. Vzz is the tensor's principal value of largest size. A coupling is the size of eQVzz/h, for the isotope's tabulated quadrupole moment Q (Stone, IAEA, INDC(NDS)-0833, 2021). A site's number counts its element's sites in the structure's order.", "The gradients are those of the magnetic state, whose order, uneven filling of the orbitals or slight distortion can give a site a gradient or an asymmetry that the structure's symmetry forbids. Where it makes a site's atoms differ, the largest is given. An NQR line leaves out the hyperfine field of that order, which would split it."], "caution": "Some of these results are doubtful; see the notes after them.", "values": {"sites": {"Ti": {"Vzz_1e21_V_per_m2": -0.52, "asymmetry": 0.02, "isotope": "49Ti", "quadrupole_coupling_size_MHz": 3.11, "highest_NQR_line_MHz": 0.667}, "Si": {"Vzz_1e21_V_per_m2": -0.01}, "N1": {"Vzz_1e21_V_per_m2": 0.0}, "N2": {"Vzz_1e21_V_per_m2": 5.64, "asymmetry": 0.0, "Vzz_axis": "along ⟨100⟩ (towards a neighbouring Si)", "isotope": "14N", "quadrupole_coupling_size_MHz": 2.79, "highest_NQR_line_MHz": 2.09}}}, "structure": {"cell": {"a": 4.228}, "sites": [["Ti", "3c", 0, 0.5, 0.5], ["Si", "1a", 0, 0, 0], ["N", "1b", 0.5, 0.5, 0.5], ["N", "3d", 0.5, 0, 0]], "relaxed_in": "r²SCAN", "starting_structure": "an ordered model of a disordered alloy, made by putting other elements into a structure from the Materials Project or the Crystallography Open Database and relaxing it with the learned potential PET-OMat"}, "ground_state": {"method": "r²SCAN", "program": "dft", "energy_above_hull_meV_per_atom": 467, "magnetic_order": "antiferromagnetic", "kind_of_order_is_decided_in_this_method": false}, "notes_on_the_results": {"notes": ["By Löwdin's projections, N2's p orbital along the axis of Vzz holds 1.29 electrons, and the two across it 1.51 each on average. These counts move charge from anions to cations, so they compare only between sites with like neighbours, and to about 0.03 electron. In our tests such counts followed large changes of a gradient, but not always those of about 10%.", "At Ti and Si, a coarser mesh of k-points may change the gradient by up to a quarter, or by 0.04 × 10²¹ V/m² where it is small.", "At Si the asymmetry comes out as 0.00. Only Vzz is given as a value, and it shows only that the gradient is near zero, since in a metal so small a one may be mostly the k-mesh's noise.", "The remaining notes are on the crystal's structure and ground state.", "The magnetic order is undecided, since the lowest states are too close to rank with confidence. Only some starts reach its moments, and DFT often gives such a metal moments that the real one lacks, so this one's may not be real."]}, "run_times": {"this_property": ["r²SCAN single point with electric field gradients, 2 runs (16 atoms, spin-polarised): 25 s (9×9×9 k-mesh) and 30 s (11×11×11 k-mesh) on 16 vCPUs (AMD EPYC).", "r²SCAN single point (16 atoms, 9×9×9 k-mesh, spin-polarised): 29 s on 16 vCPUs (AMD EPYC).", "Together these used 22 vCPU-minutes."]}}